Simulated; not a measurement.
{"formula": "Ba2Cu3O5", "space_group": "Immm", "property": "surface energy and work function", "of": {"face": "(0 1 1)", "terminations": ["half a plane of Ba, with O at 0.42 Å beneath it as cut", "half a plane of Ba, with O at 0.53 Å beneath it as cut"]}, "method": {"name": "r²SCAN on a slab", "program": "dft", "known_error": "In our r²SCAN tests on four faces of Fe and Ni, work functions were 0.25 to 1.0 eV too low, and Fe's mean surface energy matched measurement; other magnets' are untested."}, "notes": ["The surface stress is rough: in our test on one face of a metal, it went from 0.8 to 1.9 N/m with the mesh and the thickness.", "The moments are sizes, for each element's outermost atoms, however deep those lie. Each is within a sphere whose radius is about 0.4 of its atom's shortest bond, so a change in that bond at the face changes the value by that alone.", "The cut leaves half of one plane on each side, and a face that ends in a whole plane can have very different values.", "The cut breaks 16.9 Ba–O (2.74 to 3.13 Å) and 8.5 Cu–O (1.99 to 2.03 Å) bonds per nm², for the two new faces together.", "The slab's two sides differ, so its energy and stress are their means, and any pair of numbers is in the order of the terminations.", "The slab is bare and stoichiometric. A learned potential (PET-OMat) chose its cut and starting positions, from which r²SCAN relaxed it, with its middle held. A reconstruction may have been missed, and no other thickness was tried.", "The remaining notes are on the crystal's structure and ground state.", "Without a U, r²SCAN can turn an insulating oxide or halide with moments into a metal.", "r²SCAN can give a metal moments that are too large, or that the real one lacks, and can choose the wrong order."], "caution": "Some of these results are doubtful; see the notes after them.", "values": {"mean_surface_energy_J_per_m2": 0.9, "work_function_eV": [2.25, 3.7], "mean_tensile_surface_stress_averaged_over_directions_N_per_m": 1.1, "outer_atoms_move_out_from_slab_middle_A": [{"Ba": -0.11}, {"Ba": -0.2}], "moment_within_spheres_of_topmost_atoms_μB": [{"Cu": 0.22}, {"Cu": 0.52}], "their_moment_within_spheres_in_the_crystal_μB": [{"Cu": 0.47}, {"Cu": 0.47}]}, "structure": {"cell": {"a": 3.775, "b": 3.98, "c": 18.369}, "sites": [["Ba", "4i", 0, 0, 0.3907], ["Cu", "2a", 0, 0, 0], ["Cu", "4i", 0, 0, 0.2216], ["O", "2d", 0.5, 0, 0.5], ["O", "4i", 0, 0, 0.103], ["O", "4j", 0.5, 0, 0.2547]], "relaxed_in": "r²SCAN", "starting_structure": "a calculated one from the Open Quantum Materials Database", "slab": {"atoms": 80, "thickness_A": 15.6, "surface_cell": {"a": 7.55, "b": 9.58, "gamma": 78.6}}}, "ground_state": {"method": "r²SCAN", "program": "dft", "energy_above_hull_meV_per_atom": 53, "magnetic_order": "antiferromagnetic"}, "notes_on_the_results": {"notes": ["Those differ slightly, which adds to the error of any difference between the runs, and can by itself fail a check.", "The slab was started in the crystal's magnetic order, and no other was tried, but the spins of some Cu atoms near a face turned over.", "Another cut of this face gives 0.98 J/m², as the mean of its two sides.", "The remaining notes are on the crystal's structure and ground state.", "Another structure of this formula, one built by analogy in space group Cmmm, lies 24 meV per atom below the crystal."]}, "run_times": {"this_property": ["The learned potential PET-OMat, first guess at the structure, which DFT may not use (20 atoms): 7 s on 4 vCPUs (AMD EPYC).", "The learned potential PET-OMat, screening and relaxations of candidate slabs, 4 runs: from 63 s (at most 96 atoms, 1 face) to 4.9 min (at most 96 atoms, 10 faces) on 16 vCPUs, summing to 12 min.", "r²SCAN relaxation in a fixed cell, 3 runs (spin-polarised, cell with vacuum, 6 steps): from 3.5 min (60 atoms, 20 k-points) to 5.9 min (40 atoms, 40 k-points) on 16 vCPUs, summing to 14 min.", "r²SCAN single point, 8 runs (spin-polarised): from 3.1 min (20 atoms, 756 k-points) to 15 min (80 atoms, 48 k-points, cell with vacuum) on 16 vCPUs (Intel Xeon), summing to 56 min.", "r²SCAN relaxation in a fixed cell, with its SCF unconverged (80 atoms, 20 k-points, spin-polarised, cell with vacuum): 94 min on 16 vCPUs (Intel Xeon).", "r²SCAN relaxation in a fixed cell (80 atoms, 20 k-points, spin-polarised, cell with vacuum, 11 steps): 8.1 h on 32 vCPUs (Intel Xeon).", "Together these used 306 vCPU-hours.", "These runs were for 4 cuts of its faces together."]}}